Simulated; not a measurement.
{"formula": "Hf3ZrS8", "space_group": "R-3m", "property": "Bader charges", "method": {"name": "r²SCAN+rVV10, with Bader's analysis of the density", "program": "our DFT code", "known_error": "In our tests on over 100 crystals, our DFT code's and VASP's mean charges of an element differed by 0.01 e in the median, and by about 0.3 e at most, in perchlorates, where our DFT code's match a calculation with all the electrons."}, "notes": ["A Bader charge is not an oxidation state: in a salt it's usually smaller, and in an alloy it also counts how the atoms share the space.", "Our own script averages the atoms' charges, and gives any maximum of the density on a bond between two like atoms of a non-metal or metalloid to those atoms.", "The values leave out spin–orbit coupling.", "The remaining notes are on the crystal's structure and ground state.", "The gap in r²SCAN+rVV10 is typically 20 to 30% too narrow, by our tests."], "values": {"mean_charges_e": {"Hf": 2.24, "Zr": 2.2, "S": -1.12}, "mean_basin_volumes_Å3": {"Hf": 12.0, "Zr": 12.2, "S": 28.5}}, "structure": {"cell": {"a": 7.289, "c": 18.011}, "sites": [["Hf", "9d", 0.5, 0, 0.5], ["Zr", "3b", 0, 0, 0.5], ["S", "6c", 0, 0, 0.2463], ["S", "18h", 0.1653, 0.8347, 0.0868]], "relaxed_in": "r²SCAN+rVV10", "starting_structure": "a calculated one from the Alexandria database"}, "ground_state": {"method": "r²SCAN+rVV10", "program": "our DFT code", "energy_above_hull_meV_per_atom": 8, "magnetic_order": "none"}, "run_times": {"this_property": ["Our DFT code, r²SCAN+rVV10 single point with Bader charges (12 atoms, 5×5×5 k-mesh): 33 s on 4 vCPUs (AMD EPYC)."]}}